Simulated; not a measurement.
{"formula": "Pt3Bi2Se2", "space_group": "I2_13", "property": "electron–phonon coupling and superconductivity", "method": {"name": "An attempt at harmonic phonons and their coupling to the electrons by linear response in r²SCAN, without spin–orbit coupling", "program": "dft", "known_error": "In our tests, several metals that have been made had an imaginary phonon in PBEsol, and of the 48 that didn't, three had one in r²SCAN."}, "caution": "The crystal's structure or ground state is in some doubt; see the notes after the results.", "values": {"electron_phonon_coupling_lambda": null, "superconducting_temperature_K": null}, "structure": {"cell": {"a": 8.608}, "sites": [["Pt", "12b", 0.2969, 0, 0.25], ["Bi", "8a", 0.0173, 0.0173, 0.0173], ["Se", "8a", 0.2821, 0.2821, 0.2821]], "relaxed_in": "r²SCAN", "starting_structure": "a calculated one from the Materials Project"}, "ground_state": {"method": "r²SCAN", "program": "dft", "energy_above_hull_meV_per_atom": 22, "magnetic_order": "none"}, "notes_on_the_results": {"notes": ["No value is given. In r²SCAN it has an imaginary harmonic phonon, of 1.5i meV at q = (1, 0, 0) in the reciprocal axes of the cell that is given, which is small enough to be an error of the meshes or the functional. Over the two modes of that frequency, Pt has 56% of the atoms' mean square displacement, Bi 28% and Se 16%. Of the mean square motion between Pt and its nearest neighbours (Se), nearly all is across the bonds. There were 2 runs, in which the phonons' mesh, the k-points and the Fermi surface's mesh stood for supercells of the following widths. At 15, 30 and 89 Å, a calculated phonon was imaginary, at 0.9i meV. At 15, 45 and 89 Å, a calculated phonon was imaginary, at 1.5i meV. Spin–orbit coupling is left out, which may matter with Pt and Bi.", "The remaining notes are on the crystal's structure and ground state.", "Learned potentials relaxed some other structures of this formula and put them higher, and DFT didn't calculate them, so one may still be lower."]}, "run_times": {"this_property": ["r²SCAN single point, 2 runs (14 atoms): 8 s (3×3×3 k-mesh) and 24 s (256 k-points) on 4 vCPUs (AMD EPYC).", "r²SCAN relaxation (14 atoms, 5×5×5 k-mesh, 3 steps): 6 s on 16 vCPUs (AMD EPYC).", "r²SCAN DFPT electron–phonon coupling with its ground state, Boltzmann resistivity and Eliashberg equations, completed despite an imaginary phonon, 2 runs (14 atoms, 2×2×2 q-mesh, 12×12×12 fine k- and q-mesh): 8.8 min (4×4×4 k-mesh) and 14 min (6×6×6 k-mesh) on 60 vCPUs (Intel Xeon).", "Together these used 23 vCPU-hours."]}}